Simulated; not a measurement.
{"formula": "Sr2InTaO6", "space_group": "C2/m", "property": "band gap", "method": {"name": "HSE06, without phonons or spin–orbit coupling, but for the values that name the coupling", "program": "dft", "known_error": "In our tests on 35 oxides of early transition metals to which it gave over 4 eV, HSE06's gap was always wider than the measured one, mostly an edge of absorption, by 1.0 eV on average."}, "notes": ["The change that spin–orbit coupling makes to the gap is from HSE06 made self-consistent with it.", "Coordinates of k are in the reciprocal axes of the conventional cell."], "structure": {"cell": {"a": 9.922, "b": 5.746, "c": 5.784, "beta": 125.37}, "sites": [["Sr", "4i", 0.2495, 0, 0.7411], ["In", "2a", 0, 0, 0], ["Ta", "2d", 0, 0.5, 0.5], ["O", "4i", 0.261, 0, 0.1849], ["O", "8j", 0.0415, 0.2585, 0.3029]], "relaxed_in": "r²SCAN", "starting_structure": "a calculated one from the Materials Project"}, "values": {"band_gap_eV": 5.75, "gap_type": "direct", "valence_top_at": "zone-boundary point k = (1, 0, 0)", "conduction_bottom_at": "zone-boundary point k = (1, 0, 0)", "least_direct_gap_eV": 5.75, "band_gap_with_spin_orbit_eV": 5.73, "least_direct_gap_with_spin_orbit_eV": 5.73}, "measured": ["Measured on Sr2TaInO6 (P21/c): band gap 3.84 eV (powder, diffuse reflectance)."], "ground_state": {"method": "r²SCAN", "program": "dft", "energy_above_hull_meV_per_atom": 0, "band_gap_eV": 4.68, "band_gap_with_spin_orbit_eV": 4.66, "magnetic_order": "none"}, "run_times": {"this_property": ["HSE06 single point with band energies, 2 runs (10 atoms): 16 s (3×3×3 k-mesh, bands at 1 k-point) and 83 s (48 k-points, bands at 4 k-points) on 16 vCPUs.", "HSE06+SOC single point with band energies (10 atoms, 3×3×3 k-mesh, bands at 1 k-point): 2.5 min on 16 vCPUs (Intel Xeon).", "Together these used 67 vCPU-minutes."]}}